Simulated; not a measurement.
{"formula": "ScNbO4", "space_group": "Pnc2", "property": "point defect", "of": {"defect": "interstitial H"}, "method": {"name": "HSE06 supercell at one k-point, with the atoms held where r²SCAN left them after a search in PBEsol, and corrected for its size", "program": "VASP 6.6.1, with our DFT code for the band gap and the permittivities, and pydefect 0.10.1 for the correction"}, "notes": ["Charges from +1 to −3 were calculated, in a supercell of 96 atoms whose images lie 11.2 Å apart. There, at one mean-value k-point, away from Γ, VASP relaxed 18 defect structures with PBEsol, and then, with r²SCAN, the best at each charge that the defect held. A relaxation stops, often at its first step in the second functional, once it is predicted to gain under 4 meV more in the first or 8 meV in the second, and that gain is counted. One that runs out of steps may have up to 50 meV left. The size correction (after Kumagai and Oba) uses a static permittivity of 18 to 29 by axis.", "Only its likeliest places were calculated, so a lower one may have been missed. Only the nearest neighbours are listed, so longer bonds may be left out.", "In such a compound of Nb, HSE06's gap may be too wide as well as too narrow, and the levels' depths err with it.", "The remaining notes are on the crystal's structure and ground state.", "In a wide-gap oxide of Ti, V, Nb, Ta, Mo or W, the gap in r²SCAN is typically 0 to 15% below the measured edge of absorption, by our tests."], "caution": "Some of these results are doubtful; see the notes after them.", "values": {"host_band_gap_eV": 4.92, "stable_charges": null, "transition_levels": [{"charges": "+1/0", "above_valence_band_eV": 4.14, "below_conduction_band_eV": 0.78}]}, "structure": {"cell": {"a": 5.104, "b": 4.813, "c": 5.705}, "sites": [["Sc", "2a", 0, 0, 0], ["Nb", "2b", 0.5, 0, 0.3667], ["O", "4c", 0.189, 0.2115, 0.2853], ["O", "4c", 0.337, 0.7397, 0.5658]], "relaxed_in": "r²SCAN", "starting_structure": "a calculated one from the Alexandria database"}, "ground_state": {"method": "r²SCAN", "program": "our DFT code", "energy_above_hull_meV_per_atom": 14, "magnetic_order": "none"}, "notes_on_the_results": {"notes": ["VASP then ran HSE06 on five of the defect's structures and on the perfect cell, with the atoms held. Those are the states that were stable in r²SCAN or might become so, and the hybrid hasn't tested any other charge. The valence-band top is the perfect cell's highest level, moved by r²SCAN's step from its k-point to the true top, and the gap of 4.9 eV is HSE06's by our DFT code.", "The study in r²SCAN has these doubts. The closed shell at a charge of −1 came out unstable beside a stable open one, from whose structure it wasn't started. So a lower form or spin of it may have been missed, and its energy and levels aren't settled. A charge more negative than −1 would be unusual for this defect, and isn't counted. Its last electrons may be trapped on the host's atoms beside it. Whether a charge more negative than −1 is stable isn't known, since that turns on an energy that this method can't give. The hybrid ran only on its structures, so a level beside a charge of −1 and −2 isn't settled here either.", "As the Fermi level rises through the gap, the defect's charge seems to go from +1 to 0, then −2. (+1/0) lies 4.14 eV above the valence-band top and 0.78 eV below the conduction-band bottom. (0/−2) isn't settled, and came out 4.68 eV above the valence-band top and 0.24 eV below the conduction-band bottom. It takes more than one electron at once (negative U), and there the charge −1 lies 0.42 eV higher.", "Counting from the valence-band top, the study from r²SCAN's energies, in the same gap, has (+1/0) at 4.10 eV; (0/−2) at 4.49 eV; (−2/−3) at 4.64 eV. Not all of that study's levels are settled.", "At a charge of +1, it has 1 O at 1.00 Å. At a charge of 0, with one unpaired electron and 66% of the atoms' spin on one Nb, it has 1 O at 1.00 Å. At a charge of −2, with one unpaired electron and 58% of the atoms' spin on one Nb, it has 2 Nb at 1.88 to 2.04 Å and 3 O at 2.02 to 2.28 Å, and one O atom has moved 0.8 Å away from it.", "At a charge of 0, HSE06 leaves a force of 0.9 eV/Å, net of any in the perfect cell, on an atom, so that state might gain up to some tenths of an eV by relaxing.", "That near the conduction-band bottom, and at so high a charge, (0/−2) may not lie in the gap at all, given the error of the correction for the cell's size.", "The remaining notes are on the crystal's structure and ground state.", "The crystal lies 14 meV per atom above another structure of this formula, one from the Materials Project in space group P2/c."], "on_the_method": {"known_error": "This sort of defect wasn't checked systematically, but donors' levels deeper than 0.1 eV were 0.3 eV from measured ones on average, and anion vacancies' 0.5 eV."}}, "run_times": {"this_property": ["Our DFT code, r²SCAN single point (12 atoms, 72 k-points): 8 s on 4 vCPUs (AMD EPYC).", "Our DFT code, HSE06 single point with band energies (12 atoms, 36 k-points, bands at 2 k-points): 35 s on 16 vCPUs (AMD EPYC).", "Our DFT code, r²SCAN single point with band energies (12 atoms, 128 k-points, bands at 4 k-points): 10 s on 4 vCPUs (AMD EPYC).", "Our DFT code, r²SCAN DFPT Γ-point phonons, permittivity and Born charges with their ground state (12 atoms, 72 k-points, further k-points of its own for the field's response): 21 s on 16 vCPUs (AMD EPYC).", "pydefect, finite-size charge corrections, 24 runs: 2 to 3 s each on 4 vCPUs, summing to 53 s.", "Its runs, timed or not, include those on the perfect crystal, and the semilocal search for the defect's structures."]}}